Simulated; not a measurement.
{"formula": "BaMg3Au", "space_group": "Pm-3m", "property": "Mössbauer parameters", "of": {"nucleus": "197Au"}, "method": {"name": "r²SCAN", "program": "dft", "known_error": "In our tests on ten salts, and no alloy, its splittings missed the measured ones by 0.4 mm/s on average, and by as much where they were small."}, "notes": ["The parameters are for atoms at rest. They are calculated with harder PAW data than usual. Velocities are for the γ ray of 77.3 keV.", "The hyperfine field rests on the calculated magnetic order, leaves out its orbital and dipolar parts, which can be as large, and isn't given as a value. It has hardly been tested at this nucleus, and may be several times off.", "The line was fitted to shifts from −1.47 to +2.45 mm/s, so one outside that range may be further off.", "The values leave out spin–orbit coupling.", "The remaining notes are on the crystal's structure and ground state.", "r²SCAN can give a metal moments that are too large, or that the real one lacks, and can choose the wrong order."], "values": {"sites": {"Au": {"isomer_shift_mm_per_s": null, "quadrupole_splitting_mm_per_s": 0, "contact_hyperfine_field_T": null}}}, "structure": {"cell": {"a": 5.233}, "sites": [["Ba", "1a", 0, 0, 0], ["Mg", "3c", 0, 0.5, 0.5], ["Au", "1b", 0.5, 0.5, 0.5]], "relaxed_in": "r²SCAN", "starting_structure": "a calculated one from the Alexandria database"}, "ground_state": {"method": "r²SCAN", "program": "dft", "energy_above_hull_meV_per_atom": 61, "magnetic_order": "ferromagnetic"}, "notes_on_the_results": {"notes": ["At Au the isomer shift comes out as +5.13 mm/s.", "At Au the calculation gives a contact hyperfine field of +49.3 T, counted as positive along the crystal's net spin moment.", "By Löwdin's projections, Au's d orbitals hold 9.82 electrons. These counts move charge from anions to cations, so they compare only between sites with like neighbours, and to about 0.03 electron.", "The isomer shift is against a source in Pt, from the density at the nucleus by a straight line that is fitted to the measured shifts of 12 sites. It misses those by nearly a fifth of their range, so the shift isn't given as a value."]}, "run_times": {"this_property": ["r²SCAN single point with electric field gradients, 2 runs (5 atoms, spin-polarised, 800 eV cutoff): 93 s (1,372 k-points) and 2.4 min (2,916 k-points) on 4 vCPUs (Intel Xeon).", "r²SCAN single point (5 atoms, 686 k-points, spin-polarised): 39 s on 4 vCPUs (Intel Xeon).", "Together these used 18 vCPU-minutes."]}}